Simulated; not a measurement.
{"material": "amorphous Ge₄₀Sb₂₀Se₄₀", "family": "selector and phase-change alloys", "design": {"base": "Sb", "second": "Ge", "second_percent": 40, "third": "Se", "third_percent": 40, "fourth": null, "fourth_percent": 0}, "nominal_atomic_percent": {"Ge": 40.0, "Sb": 20.0, "Se": 40.0}, "method": "One cell of this glass, which learned potentials quenched from the melt and DFT then relaxed. One cell's values scatter about the glass's. The melts were cooled under a load, which was chosen to bring six trial glasses near their measured densities. So fast a quench leaves more disorder than a real glass has, and the composition may really crystallise or unmix. The cells were relaxed in r²SCAN+rVV10 at one k-point, without spin, first by VASP and then more tightly by our DFT code, which moved this cell's atoms by up to 0.19 Å. The density, the neighbours, the spectrum and HSE06's levels are our DFT code's, of the cells as it left them. The moduli, the formation energy and any dielectric constant are VASP's, of the cells as VASP had left them. A cell counts as relaxed if no force is over 0.15 eV/Å. A learned potential proposes how the ions follow a strain or a field, and directions in which it slides are pinned. That can leave one cell's modulus a fifth too high. The moduli are Voigt's averages, an upper bound. Neighbours are counted within 0.4 Å of the sum of their covalent radii but not across four-membered rings, and their means are over the atoms. The mean bond length averages each kind of bond's median. The formation energy is from the elements' crystals and molecules, whose runs had their own cutoff and k-meshes, with no correction. The electrons' responses are plain r²SCAN's. The spectrum is our DFT code's, of independent electrons on a 2×2×2 mesh, with the empty bands raised by HSE06's shift. Tauc's line is fitted where α is 100,000 to 400,000 per cm. The index is at 1550 nm, from that spectrum alone. The index leaves out the defects' absorption, below the Tauc gap or under 0.25 eV in r²SCAN. A nearly gapless cell's index can be a fifth from the others'. In plain r²SCAN this cell's gap is 0.45 eV at Γ, but 0.27 eV on the spectrum's mesh, so a gap at Γ overstates its band gap.", "check_against_measurements": {"summary": "Against measurements on chalcogenide films and glasses, this method's mean error, and its root-mean-square error in a change, were: density 3% low and 4% (32 cases, and 1 with no value); Young's modulus 14% low and 20% (32 cases); index 7% high and 11% (18 cases); dielectric constant κ 4% high and 24% (8 cases, and 2 with no value); Tauc gap 22% low and 29% (27 cases). Over amorphous materials of all sorts, they were 1% high and 2% for 50 bond lengths, and 1% high and 13% for 53 coordination numbers. Between like materials the Tauc gap did no better than predicting no change. There were too few cases to judge dielectric constant κ. No formation energy or thermal conductivity was compared. The check didn't have our DFT code's relaxation, spectra and levels, so the errors with those are untested.", "properties": {"density": {"bar": "met", "least_change_taken_as_resolved": "10%"}, "Young's modulus": {"bar": "missed, with an error in a change of 20%, against a bar of 13% and 44% for predicting no change", "least_change_taken_as_resolved": "22%"}, "refractive index": {"bar": "missed, with an error in a change of 11%, against a bar of 3.5% and 22% for predicting no change", "least_change_taken_as_resolved": "13%"}, "mean bond length": {"bar": "missed, with an error in a change of 2.7% among films, against a bar of 2% and 22% for predicting no change", "least_change_taken_as_resolved": "4%"}, "mean coordination number": {"bar": "missed, with an error in a change of 13% (15% among films), against a bar of 10% and 69% for predicting no change", "least_change_taken_as_resolved": "17%"}}, "failed": {"Tauc gap, between like materials": "an error in a change of 29%, against a bar of 9% and 24% for predicting no change"}}, "atoms_in_the_cell": {"Ge": 40, "Sb": 20, "Se": 40}, "density_g_per_cm3": 5.21, "youngs_modulus_gpa": null, "mean_coordination": 3.04, "mean_bond_length_angstrom": 2.556, "formation_energy_ev_per_atom": -0.059, "refractive_index": 4.307, "tauc_gap_ev": 0.63, "bulk_modulus_gpa": null, "shear_modulus_gpa": null, "hse06_gap_between_levels_at_gamma_ev": 0.679, "failures": ["It gave no response to a field. As VASP had left it, its ε∞ was very uneven or far too large, as a level in the gap can make it, and is left out."], "structure_from_the_learned_potential": {"cubic_cell_side_angstrom": 13.911, "positions_angstrom": {"Ge": [[8.872, 10.313, 2.872], [1.032, 0.694, 4.281], [2.828, 7.155, 12.124], [10.336, 1.928, 12.164], [8.291, 13.278, 6.394], [12.726, 11.599, 11.288], [1.17, 11.824, 10.426], [0.143, 2.471, 2.832], [1.888, 1.855, 6.316], [8.319, 4.567, 4.413], [4.382, 13.178, 12.116], [5.79, 8.541, 4.079], [3.241, 9.911, 8.137], [10.803, 12.879, 10.086], [6.503, 11.977, 5.256], [7.83, 8.516, 10.721], [10.228, 9.303, 8.376], [12.16, 9.194, 11.717], [4.36, 9.339, 2.082], [8.915, 1.02, 4.59], [10.433, 8.815, 13.517], [7.269, 0.447, 11.759], [0.093, 6.83, 8.68], [4.109, 2.862, 2.456], [1.41, 12.112, 0.21], [7.658, 2.139, 1.222], [2.467, 6.464, 9.614], [6.574, 11.489, 9.239], [5.828, 7.055, 0.173], [2.249, 10.914, 2.268], [2.772, 13.022, 3.467], [11.991, 12.539, 3.158], [6.448, 5.289, 1.884], [5.268, 8.818, 11.058], [12.402, 1.058, 1.367], [9.779, 11.353, 6.866], [12.034, 7.208, 10.157], [5.69, 2.029, 8.484], [3.717, 0.521, 1.739], [1.072, 4.243, 6.3]], "Sb": [[9.223, 3.324, 8.881], [2.172, 0.592, 10.102], [0.956, 6.987, 2.983], [12.322, 6.155, 4.036], [13.341, 6.302, 0.177], [7.604, 0.182, 8.869], [1.884, 6.948, 5.725], [4.512, 1.659, 6.114], [2.899, 9.854, 5.544], [12.997, 7.832, 6.393], [5.603, 4.178, 4.506], [13.833, 9.738, 2.873], [3.999, 12.686, 5.764], [0.658, 4.331, 11.007], [0.1, 1.616, 11.869], [10.403, 6.013, 8.262], [8.053, 7.769, 2.849], [3.956, 2.984, 10.285], [0.118, 10.47, 5.663], [11.954, 5.177, 11.821]], "Se": [[8.259, 7.547, 8.502], [4.122, 11.952, 8.958], [13.072, 3.701, 4.75], [2.053, 5.023, 13.109], [3.346, 4.593, 8.321], [13.341, 4.52, 8.092], [5.457, 3.492, 0.495], [12.971, 12.123, 13.62], [5.411, 13.388, 0.46], [6.503, 11.89, 11.75], [11.137, 7.37, 1.341], [1.963, 3.966, 2.319], [4.465, 7.944, 8.769], [11.839, 1.501, 10.282], [4.846, 6.671, 5.243], [10.635, 10.767, 4.557], [9.378, 10.377, 10.456], [0.691, 0.675, 7.99], [1.799, 0.608, 0.288], [8.612, 3.397, 11.466], [6.891, 4.098, 8.113], [7.096, 11.901, 2.942], [1.094, 9.765, 9.153], [11.464, 2.919, 0.102], [10.159, 0.336, 2.613], [9.384, 13.777, 12.805], [6.571, 9.74, 6.063], [0.241, 8.493, 12.976], [12.897, 13.731, 5.114], [11.809, 12.148, 7.912], [3.589, 7.194, 1.231], [9.035, 6.769, 5.056], [9.794, 3.051, 5.512], [2.703, 11.172, 12.307], [8.766, 4.394, 1.96], [6.795, 1.548, 3.519], [6.191, 9.426, 0.452], [9.728, 10.862, 0.694], [8.769, 7.309, 12.583], [5.347, 6.366, 11.795]]}}, "structure_relaxed_by_dft": {"cubic_cell_side_angstrom": 13.94, "positions_angstrom": {"Ge": [[8.933, 10.381, 2.822], [1.107, 0.605, 4.253], [2.788, 7.042, 12.114], [10.272, 1.957, 12.159], [8.424, 13.437, 6.388], [12.746, 11.61, 11.421], [1.087, 11.84, 10.425], [0.194, 2.358, 2.787], [1.791, 1.774, 6.366], [8.472, 4.819, 4.384], [4.331, 13.109, 12.059], [5.849, 8.712, 4.111], [3.186, 9.961, 8.225], [10.747, 12.852, 10.228], [6.63, 12.213, 5.157], [7.737, 8.545, 10.767], [10.413, 9.535, 8.455], [12.164, 9.179, 11.733], [4.35, 9.381, 2.126], [9.007, 1.243, 4.664], [10.43, 8.831, 13.52], [7.152, 0.403, 11.834], [13.836, 6.587, 8.662], [4.156, 2.811, 2.612], [1.432, 12.134, 0.223], [7.789, 2.226, 1.262], [2.283, 6.406, 9.627], [6.609, 11.522, 9.228], [5.788, 7.084, 0.165], [2.294, 10.985, 2.295], [2.929, 13.083, 3.414], [12.005, 12.476, 3.057], [6.542, 5.299, 1.786], [5.148, 8.805, 11.147], [12.457, 1.029, 1.309], [9.717, 11.356, 6.788], [11.976, 7.161, 10.222], [5.716, 2.042, 8.256], [3.76, 0.572, 1.642], [1.084, 4.169, 6.391]], "Sb": [[9.194, 3.459, 8.897], [2.205, 0.6, 10.119], [1.043, 7.038, 3.109], [12.424, 5.994, 4.046], [13.266, 6.249, 0.201], [7.626, 0.206, 8.84], [1.905, 7.205, 5.842], [4.439, 1.852, 5.885], [2.862, 9.979, 5.612], [12.972, 7.696, 6.377], [5.781, 4.517, 4.433], [13.898, 9.734, 2.887], [4.148, 12.939, 5.737], [0.556, 4.235, 11.089], [13.921, 1.466, 11.785], [10.258, 6.194, 8.316], [8.048, 7.899, 2.812], [4.068, 2.962, 10.161], [0.049, 10.485, 5.711], [11.854, 5.152, 11.886]], "Se": [[8.049, 7.52, 8.606], [4.17, 11.982, 9.021], [13.095, 3.519, 4.711], [2.061, 4.926, 13.135], [3.245, 4.6, 8.289], [13.224, 4.279, 8.129], [5.549, 3.423, 0.551], [13.026, 11.943, 13.809], [5.45, 13.446, 0.37], [6.521, 11.883, 11.746], [11.181, 7.468, 1.359], [1.994, 3.901, 2.426], [4.4, 7.977, 8.855], [11.754, 1.496, 10.25], [5.029, 6.861, 5.368], [10.685, 10.724, 4.533], [9.39, 10.364, 10.554], [0.903, 0.183, 7.913], [1.79, 0.615, 0.24], [8.557, 3.454, 11.498], [6.866, 4.198, 8.08], [7.201, 11.997, 2.83], [1.051, 9.694, 9.271], [11.466, 2.898, 0.069], [10.319, 0.466, 2.766], [9.336, 13.811, 12.775], [6.652, 9.985, 6.027], [0.204, 8.376, 12.976], [13.17, 13.286, 5.118], [11.798, 11.836, 8.101], [3.601, 7.225, 1.273], [9.203, 7.027, 5.009], [9.865, 3.293, 5.586], [2.648, 11.14, 12.357], [8.899, 4.508, 1.911], [6.919, 1.698, 3.587], [6.201, 9.448, 0.517], [9.767, 10.916, 0.651], [8.673, 7.39, 12.712], [5.376, 6.325, 11.823]]}}, "structure_as_vasp_had_left_it": {"cubic_cell_side_angstrom": 13.952, "positions_angstrom": {"Ge": [[8.922, 10.355, 2.845], [1.051, 0.608, 4.299], [2.818, 7.105, 12.113], [10.329, 1.967, 12.15], [8.401, 13.403, 6.376], [12.77, 11.639, 11.424], [1.116, 11.879, 10.453], [0.129, 2.354, 2.83], [1.79, 1.769, 6.4], [8.477, 4.749, 4.35], [4.344, 13.193, 12.147], [5.834, 8.655, 4.13], [3.2, 9.985, 8.232], [10.78, 12.882, 10.212], [6.584, 12.159, 5.191], [7.771, 8.562, 10.779], [10.424, 9.531, 8.485], [12.185, 9.208, 11.751], [4.355, 9.376, 2.138], [8.966, 1.178, 4.617], [10.45, 8.846, 13.543], [7.218, 0.44, 11.783], [13.903, 6.655, 8.681], [4.057, 2.865, 2.602], [1.422, 12.145, 0.235], [7.7, 2.187, 1.197], [2.351, 6.461, 9.623], [6.621, 11.545, 9.278], [5.799, 7.084, 0.153], [2.285, 10.987, 2.3], [2.867, 13.083, 3.457], [12.007, 12.504, 3.083], [6.517, 5.292, 1.786], [5.184, 8.84, 11.151], [12.423, 1.017, 1.326], [9.728, 11.342, 6.799], [12.014, 7.189, 10.229], [5.739, 2.056, 8.28], [3.713, 0.58, 1.708], [1.155, 4.187, 6.415]], "Sb": [[9.245, 3.447, 8.871], [2.246, 0.607, 10.136], [1.076, 7.045, 3.1], [12.454, 6.031, 4.037], [13.312, 6.262, 0.193], [7.654, 0.213, 8.84], [1.928, 7.184, 5.849], [4.447, 1.833, 5.916], [2.873, 9.979, 5.618], [12.981, 7.732, 6.39], [5.769, 4.431, 4.431], [13.901, 9.733, 2.897], [4.099, 12.917, 5.778], [0.588, 4.26, 11.068], [0.024, 1.493, 11.807], [10.31, 6.196, 8.306], [8.049, 7.857, 2.82], [4.114, 2.993, 10.203], [0.046, 10.474, 5.73], [11.891, 5.163, 11.887]], "Se": [[8.102, 7.537, 8.614], [4.184, 12.009, 9.026], [13.135, 3.579, 4.771], [2.095, 4.977, 13.111], [3.299, 4.624, 8.308], [13.284, 4.345, 8.124], [5.465, 3.432, 0.544], [13.025, 11.961, 13.819], [5.435, 13.501, 0.451], [6.516, 11.939, 11.793], [11.199, 7.45, 1.353], [1.879, 3.897, 2.279], [4.442, 8.01, 8.848], [11.814, 1.51, 10.244], [5.003, 6.793, 5.374], [10.689, 10.721, 4.538], [9.402, 10.404, 10.575], [0.857, 0.219, 7.962], [1.761, 0.615, 0.275], [8.603, 3.453, 11.475], [6.915, 4.196, 8.055], [7.151, 11.943, 2.86], [1.071, 9.73, 9.295], [11.495, 2.913, 0.066], [10.229, 0.396, 2.692], [9.382, 13.826, 12.747], [6.632, 9.928, 6.057], [0.222, 8.406, 12.988], [13.077, 13.389, 5.159], [11.815, 11.85, 8.093], [3.597, 7.234, 1.24], [9.222, 6.958, 5.001], [9.897, 3.205, 5.51], [2.674, 11.181, 12.388], [8.858, 4.464, 1.847], [6.872, 1.652, 3.545], [6.217, 9.449, 0.537], [9.764, 10.918, 0.678], [8.7, 7.4, 12.722], [5.399, 6.35, 11.808]]}}, "notes_on_the_results": {"why_null": "Values of youngs_modulus_gpa, bulk_modulus_gpa and shear_modulus_gpa that aren't known to be sound are left out."}, "run_times": ["melt and quench on a learned NEP in LAMMPS, and an anneal on PET-MAD-S 1.6, 6 runs (100 atoms): 1,346 to 2,042 s each on 4 vCPUs (AMD EPYC).", "r²SCAN+rVV10 relaxation in our DFT code, 6 runs (100 atoms): 60 to 134 s each on 8 vCPUs (AMD EPYC).", "r²SCAN optical spectrum and HSE06 levels in our DFT code, 6 runs (100 atoms): 108 to 199 s each on 16 vCPUs (AMD EPYC)."]}